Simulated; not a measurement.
{"formula": "ZrW2O8", "space_group": "P2_13", "property": "point defect", "of": {"defect": "interstitial Zr"}, "method": {"name": "r²SCAN supercell at one k-point, searched from several starting structures in PBEsol, corrected for its size, and set against HSE06's band edges", "program": "VASP 6.6.1, with our DFT code for the band edges and the permittivity, and pydefect 0.10.1 for the correction"}, "notes": ["The band edges are HSE06's, by our DFT code, 5.2 eV apart. Aligned by the mean electrostatic potential, HSE06's valence-band top lies 0.70 eV below r²SCAN's, and its conduction-band bottom 0.38 eV above r²SCAN's, whose gap is 4.11 eV with the supercell's settings. These values leave out spin–orbit coupling, which narrows the ground state's gap by 0.04 eV. Unless it is said below, a deep level stays put while those edges move, so its depth changes by that edge's shift.", "Each charge's spin was chosen at a k-point that splits degenerate levels, and in PBEsol unless another came close there, so a higher one may be the true one. Only its likeliest places were calculated, so a lower one may have been missed. Only the nearest neighbours are listed, so longer bonds may be left out.", "The remaining notes are on the crystal's structure and ground state.", "In a wide-gap oxide of Ti, V, Nb, Ta, Mo or W, the gap in r²SCAN is typically 0 to 15% below the measured edge of absorption, by our tests."], "caution": "Some of these results are doubtful; see the notes after them.", "values": {"stable_charges": null, "transition_levels": null, "formation_energy_with_fermi_level_at_valence_band_top_eV": null, "formation_energy_with_fermi_level_in_mid_gap_eV": null}, "structure": {"cell": {"a": 9.21}, "sites": [["Zr", "4a", 0.2516, 0.2516, 0.2516], ["W", "4a", 0.5914, 0.5914, 0.5914], ["W", "4a", 0.8497, 0.8497, 0.8497], ["O", "4a", 0.484, 0.484, 0.484], ["O", "4a", 0.7409, 0.7409, 0.7409], ["O", "12b", 0.036, 0.8064, 0.8166], ["O", "12b", 0.0442, 0.3036, 0.188]], "relaxed_in": "r²SCAN", "starting_structure": "a measured one from the Crystallography Open Database"}, "ground_state": {"method": "r²SCAN", "program": "our DFT code", "energy_above_hull_meV_per_atom": 47, "magnetic_order": "none"}, "notes_on_the_results": {"notes": ["Charges from +4 to −2 were calculated, in a supercell of 88 atoms whose images lie 13.0 Å apart. There, at one mean-value k-point, away from Γ, VASP relaxed 20 defect structures with PBEsol, and then, with r²SCAN, the best at each charge that the defect held. A relaxation stops, often at its first step in the second functional, once it is predicted to gain under 4 meV more in the first or 8 meV in the second, and that gain is counted. One that runs out of steps may have up to 50 meV left. The size correction (after Kumagai and Oba) uses a static permittivity of 11.5.", "The defect's levels aren't settled, since at a charge of +4 and +3 the whole cell rearranged. Started from the same rearrangement, the perfect supercell gains nothing that matters in PBEsol, so the rearrangement is the defect's own, and reaches too far for this cell.", "The study goes on without counting those runs of the defect, so none of the numbers below is settled. As the Fermi level rises through the gap, the defect's charge goes from +4 to +3, then +2, then +1, then 0, then −1. (+4/+3) lies 2.79 eV above the valence-band top and 2.39 eV below the conduction-band bottom. (+3/+2) lies 3.32 eV above the valence-band top and 1.86 eV below the conduction-band bottom. (+2/+1) lies 3.86 eV above the valence-band top and 1.32 eV below the conduction-band bottom. (+1/0) lies 4.76 eV above the valence-band top and 0.42 eV below the conduction-band bottom. (0/−1) lies 4.81 eV above the valence-band top and 0.37 eV below the conduction-band bottom. At a charge of 0 and −1 the electron has a wide orbital made of the band's own states, so that electron's energy is counted from the conduction-band bottom, and moves with it from r²SCAN to HSE06. But one of the defect's orbitals is on the border between those that move with their band edge and those that don't, which leaves its acceptor level (between 4.60 and 5.18 eV above the valence-band top) unsettled.", "At a charge of +4, it has 6 O at 1.87 to 2.27 Å. At a charge of +3, with one unpaired electron and 78% of the atoms' spin on one W, it has 6 O at 1.92 to 2.29 Å. At a charge of +2, with two unpaired electrons and 80% of the atoms' spin on two W, it has 6 O at 1.95 to 2.19 Å. At a charge of +1, with three unpaired electrons and 76% of the atoms' spin on three W, it has 6 O at 1.91 to 2.24 Å. At a charge of 0, with two unpaired electrons and 70% of the atoms' spin on three W, it has 6 O at 1.88 to 2.23 Å.", "Formation energy, not settled: 1.87 eV with the Fermi level in mid-gap (−8.50 eV at the valence-band top and 5.87 eV at the conduction-band bottom), under the conditions of growth that favour the defect most, with a chemical potential, counted from the element at 0 K, of −6.65 eV for Zr, in equilibrium with solid WO₃ from the Materials Project, solid ZrO₂ from the Materials Project and solid W₉O₂₆ (structure by analogy). Under the conditions that favour it least, it costs 2.38 eV more. Where the energy is below zero, the defect would form until it had moved the Fermi level. These energies put the crystal 47 meV per atom above its competing phases of other formulas, so it is taken as level with them, which narrows the chemical potentials' range or fixes them.", "At a charge of +3 the defect can capture a hole from the valence-band top, which frees 2.79 eV. Its luminescence isn't settled, since its levels aren't, so these numbers are only for information. The atoms then move, by 3.8 amu^½ Å in mass-weighted distance, and give 1.42 eV to phonons, so the emission peaks at 1.38 eV. Of that relaxation, 0.36 eV is the correction for the cell's size, mostly for the ions' polarisation beyond it. The motion and its forces are only those within the cell. By the forces that set off that motion, the phonons' mean energy is 74 meV, and so the Huang–Rhys factor is 19. That makes the band 0.76 eV wide at half its height in the cold, and 0.81 eV at 300 K. The two states' parabolas cross 0.33 eV up, which is the classical barrier to capture without light. Any error in HSE06's gap passes into these energies.", "At a charge of +4, +3, +2, 0 and −2 at least one starting structure didn't settle, or rearranged the whole cell, and is left out. Where Zr has a partly filled d or f shell, its levels are less sure, since r²SCAN misplaces such a shell. The spin isn't settled, since with one unpaired electron the charge of +1 lies only about 0.02 eV higher than with three.", "These further numbers aren't settled. States at a charge of +4 and +3 aren't counted, since the whole cell rearranged. If they are counted, then by r²SCAN's own states, at +4, +3, +2, +1, 0, −1 and −2, (+4/+3) lies 2.15 eV below the conduction-band bottom, and (+3/+1) lies 1.14 eV below the conduction-band bottom. The formation energy in mid-gap is then 0.73 eV, under the conditions of growth that favour the defect most.", "The remaining notes are on the crystal's structure and ground state.", "Another structure of this formula, one built by analogy with a form of ZrMo₂O₈, in space group C2/m, lies 5 meV per atom below the crystal."], "on_the_method": {"known_error": "This sort of defect wasn't checked systematically, but donors' levels deeper than 0.1 eV were 0.4 eV from measured ones on average, and anion vacancies' 0.6 eV; formation energies were 0.5 eV off for Schottky and Frenkel pairs, nearly all in halides, and a like calculation of neutral oxygen vacancies was 0.8 eV off."}}, "run_times": {"this_property": ["Our DFT code, HSE06 single point with band energies (44 atoms, 2×2×2 k-mesh, bands at 1 k-point): 3.4 min on 16 vCPUs (AMD EPYC).", "Our DFT code, r²SCAN single point with band energies (44 atoms, 32 k-points, bands at 4 k-points): 14 s on 16 vCPUs (AMD EPYC).", "Our DFT code, r²SCAN DFPT Γ-point phonons, permittivity and Born charges with their ground state (44 atoms, 3×3×3 k-mesh, further k-points of its own for the field's response): 4.0 min on 16 vCPUs (AMD EPYC).", "pydefect, finite-size charge corrections, 29 runs: 2 to 3 s each on 4 vCPUs, summing to 65 s.", "Its runs, timed or not, include those on the perfect crystal, and any on an element, but not those behind its hull of competing phases."]}}